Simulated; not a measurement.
{"formula": "NdB3O6", "space_group": "C2/c", "property": "Seebeck coefficient against doping and temperature", "of": {"carriers": "electrons"}, "method": {"name": "Boltzmann equation at a constant relaxation time, on HSE06's bands without spin–orbit coupling, as our own script fitted them to its levels and r²SCAN's", "program": "Our DFT code and BoltzTraP2 26.3.1", "known_error": "In our only tests with gaps over 1 eV in r²SCAN, on three oxides and TiCoSb, whose gaps reach 2.2 eV, it fell short of all 14 measured coefficients, typically by a third. Those tests were with spin–orbit coupling."}, "notes": ["BoltzTraP2 interpolated the bands from 312 k-points that symmetry leaves distinct, and misses further points near the edges by about 1 meV.", "Each mass is that of one parabolic band with as many electrons and the same conductivity or Seebeck coefficient.", "The values without an axis are for grains of all orientations side by side. In so low a symmetry the axes are the conductivity's principal ones, which are found anew at each doping and temperature.", "While one sign of carrier conducts, the coefficient depends on how the relaxation time changes with energy, and not on its length. The second set of values has scattering in proportion to the density of states, which in doped crystals missed measurements by more, nearly always falling short, and sometimes had the wrong sign.", "Doping only moves the Fermi level in the static crystal's bands, which is crude at 10²¹ per cm³. Phonon drag and polarons are left out, and whether the crystal can be so doped or so heated isn't calculated.", "The remaining notes are on the crystal's structure and ground state.", "A real form can lie above another if it is made at high pressure or temperature. DFT can also misrank two forms, as r²SCAN puts rutile above anatase, and hcp Co above bcc.", "Nd is calculated as trivalent, with its 4f electrons held in the core, so their moment and levels are left out. Its PAW file is pslibrary's, regenerated with an added f projector that was set by agreement with VASP.", "The gap in r²SCAN is usually too narrow, but the 4f levels that are left out, above all Pr's and Tb's, can really lie inside a wide gap, and make the real one narrower still."], "caution": "Some of these results are doubtful; see the notes after them.", "values": {"net_doping_per_cm3": [1e+18, 1e+19, 1e+20, 1e+21], "seebeck_coefficient_microvolt_per_K": {"300 K": [-708, -510, -312, -120], "600 K": [-765, -566, -368, -170], "900 K": [-794, -596, -398, -198]}, "seebeck_coefficient_with_scattering_by_density_of_states_microvolt_per_K": {"300 K": [-686, -488, -293, -107], "600 K": [-753, -554, -356, -161], "900 K": [-786, -587, -389, -191]}, "seebeck_coefficient_by_axis_microvolt_per_K": {"best conducting": {"300 K": [-702, -504, -306, -111], "600 K": [-754, -556, -357, -158], "900 K": [-782, -583, -385, -185]}, "second": {"300 K": [-712, -514, -316, -125], "600 K": [-770, -572, -374, -175], "900 K": [-800, -602, -403, -204]}, "third": {"300 K": [-755, -557, -360, -173], "600 K": [-822, -624, -425, -223], "900 K": [-845, -647, -448, -245]}}, "conductivity_over_relaxation_time_1e18_per_ohm_m_s": {"300 K": [0.012, 0.12, 1.2, 12], "600 K": [0.011, 0.11, 1.1, 10], "900 K": [0.0098, 0.098, 0.98, 9.3]}, "conductivity_over_relaxation_time_by_axis_1e18_per_ohm_m_s": {"best conducting": {"300 K": [0.021, 0.21, 2.1, 20], "600 K": [0.018, 0.18, 1.8, 17], "900 K": [0.015, 0.15, 1.5, 14]}, "second": {"300 K": [0.013, 0.13, 1.3, 13], "600 K": [0.013, 0.13, 1.3, 12], "900 K": [0.012, 0.12, 1.2, 11]}, "third": {"300 K": [0.0016, 0.016, 0.16, 2.0], "600 K": [0.0022, 0.022, 0.22, 2.5], "900 K": [0.0026, 0.026, 0.26, 2.7]}}, "fermi_level_above_the_conduction_band_bottom_eV": {"300 K": [-0.15, -0.09, -0.03, 0.05], "600 K": [-0.35, -0.23, -0.11, 0.03], "900 K": [-0.57, -0.39, -0.21, -0.01]}, "conductivity_mass_in_electron_masses": {"300 K": [2.3, 2.3, 2.3, 2.4], "600 K": [2.6, 2.6, 2.6, 2.7], "900 K": [2.9, 2.9, 2.9, 3.0]}, "seebeck_mass_in_electron_masses": {"300 K": [5.3, 5.3, 5.2, 4.5], "600 K": [4.1, 4.1, 4.1, 3.7], "900 K": [3.4, 3.4, 3.4, 3.2]}, "highest_power_factor_over_relaxation_time_1e10_W_per_m_K2_s": {"300 K": 18, "600 K": 30, "900 K": 37}, "doping_at_that_power_factor_per_cm3": {"300 K": 5e+20, "600 K": 9e+20, "900 K": 1e+21}, "seebeck_coefficient_at_that_power_factor_microvolt_per_K": {"300 K": -169, "600 K": -180, "900 K": -198}, "gap_of_these_bands_eV": 7.38}, "structure": {"cell": {"a": 9.8, "b": 8.102, "c": 6.37, "beta": 126.56}, "sites": [["Nd", "4e", 0, 0.1984, 0.25], ["B", "4e", 0, 0.7791, 0.25], ["B", "8f", 0.2254, 0.433, 0.0839], ["O", "8f", 0.1022, 0.3123, 0.9926], ["O", "8f", 0.1056, 0.1118, 0.712], ["O", "8f", 0.2006, 0.4121, 0.5009]], "relaxed_in": "r²SCAN", "starting_structure": "a measured one from the Crystallography Open Database"}, "ground_state": {"method": "r²SCAN", "program": "our DFT code", "energy_above_hull_meV_per_atom": 11, "magnetic_order_without_4f_moments": "none"}, "notes_on_the_results": {"notes": ["The bands are r²SCAN's, corrected by a fit to HSE06's own levels at 58 k-points. Near the edges the fit misses a point that is left out of it by about 3 meV, on average.", "The bands have a gap of 7.38 eV, against a gap of 6.24 eV in r²SCAN. The 4f electrons of Nd are held in the core. That leaves out their moments, which would scatter the carriers, and their levels, which may lie in the gap and trap them.", "Within 0.3 eV of their bottom, the conduction bands have minima at the zone-boundary point k = (0.5, 0.5, 0) (one valley). Here k is in the reciprocal axes of the conventional cell. Valleys with a barrier of under 15 meV between them count as one.", "These bands leave out spin–orbit coupling, which our DFT code can't give with the PAW files that we made to hold 4f in the core. It would change the coefficient wherever it splits or moves a band's edge. In VASP's r²SCAN, the bands have a gap of 6.23 eV with it, and a gap of 6.24 eV without.", "The highest power factor is sought among the dopings of 10¹⁷ to 10²¹ per cm³ that give the coefficient the carriers' own sign, and leave the Fermi level within 0.5 eV of the gap. At 900 K it is still rising at one of those limits.", "The remaining notes are on the crystal's structure and ground state.", "The crystal lies 11 meV per atom above another structure of this formula, one from the Materials Project in space group Pnma."]}, "run_times": {"this_property": ["Our DFT code, r²SCAN single point with band energies, 3 runs (20 atoms, 48 k-points): from 7 s (bands at 68 k-points) to 22 s (bands at 137 k-points) on 16 vCPUs (Intel Xeon), summing to 44 s.", "Our DFT code, r²SCAN single point with band energies, 2 runs (20 atoms, 48 k-points): 11 s (bands at 14 k-points) and 13 s (bands at 10 k-points) on 4 vCPUs (Intel Xeon).", "Gaussian-process model of a hybrid's correction to the bands, 3 runs: 2 to 3 s each on 4 vCPUs (AMD EPYC), summing to 7 s.", "Our DFT code, HSE06 single point with band energies, 2 runs (20 atoms, 3×3×3 k-mesh, light settings): 3.1 min (bands at 20 k-points) and 4.6 min (bands at 28 k-points) on 16 vCPUs (Intel Xeon).", "BoltzTraP2, band interpolation and Boltzmann transport (20 atoms, 14 bands, 312 irreducible k-points): 9 s on 4 vCPUs (AMD EPYC).", "BoltzTraP2, band interpolation and search for valleys (20 atoms, 14 bands, 312 irreducible k-points): 4 s on 4 vCPUs (Intel Xeon).", "Together these used 2.3 vCPU-hours."]}}